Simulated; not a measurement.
{"series": "the reactions of one O vacancy (at O122, a vacancy of O) in a stack of orthorhombic Hf₀.₅Zr₀.₅O₂(100) on amorphous SiO₂, by the reagent", "what_changes": "the reagent", "about": "These values are gathered from the members' own records, and the series may have further members that aren't given here. A pair of members is compared in the methods that have both. The methods disagree on it if two put it in opposite orders, each by more than any stated margin, and it's otherwise too close to tell if one is within that margin. Signs are counted likewise. A percentage is null where the mean size is within the margin. Agreement between methods doesn't show that they're right.", "quantities": [{"quantity": "the barrier from the start, in eV", "methods_and_checks": [{"for": ["H that leaves"], "about": "Plane-wave PAW DFT, with waves that fade out about a cutoff of 510 eV and end at 561, the one k-point (¼, ¼, ¼) and 0.01 eV of Gaussian smearing. A learned potential proposed each route, and r²SCAN and HSE06 each relaxed its ends and its elastic band, unless a member's note says otherwise. The other hybrids are single points on HSE06's path, and the other functionals on r²SCAN's. Each member has its own lowest route, so the partner atoms can differ, as well as what the series changes. A route has a start and an end. Each is this route's own local minimum, with the reactants or the products side by side, and their lowest form can lie well under it. Against 10 measured activation energies of H₂'s reaction with dangling bonds and of the H's loss, with zero-point terms, HSE06 was 0.35 eV off on average (16% of their size). That missed our marks, but beat predicting no change between like cases. The others' mean misses were: HISS 0.36 eV (17%), r²SCAN 0.39 eV (18%). At the Si and Ge of a channel, its barriers counted from H₂ in the gas were on average 0.33 eV too low (21%), and its energies to free an H atom 0.48 eV too high (18%). Some of the measured barriers count from H₂ dissolved in the oxide, which could move that first error by 0.1 eV (6%) either way. Those are all in Si, SiGe, SiC or SiO₂, and no other material's, passivant's or step's energy was checked."}, {"for": ["H₂"], "about": "Plane-wave PAW DFT, with waves that fade out about a cutoff of 510 eV and end at 561, the one k-point (¼, ¼, ¼) and 0.01 eV of Gaussian smearing. A learned potential proposed each route, and r²SCAN and HSE06 each relaxed its ends and its elastic band, unless a member's note says otherwise. The other hybrids are single points on HSE06's path, and the other functionals on r²SCAN's. Each member has its own lowest route, so the partner atoms can differ, as well as what the series changes. A route has a start and an end. Each is this route's own local minimum, with the reactants or the products side by side, and their lowest form can lie well under it. A site alone was relaxed once from the clean stack's structure, with no search for lower forms. Against 10 measured activation energies of H₂'s reaction with dangling bonds and of the H's loss, with zero-point terms, HSE06 was 0.35 eV off on average (16% of their size). That missed our marks, but beat predicting no change between like cases. The others' mean misses were: HISS 0.36 eV (17%), r²SCAN 0.39 eV (18%). At the Si and Ge of a channel, its barriers counted from H₂ in the gas were on average 0.33 eV too low (21%), and its energies to free an H atom 0.48 eV too high (18%). Some of the measured barriers count from H₂ dissolved in the oxide, which could move that first error by 0.1 eV (6%) either way. Those are all in Si, SiGe, SiC or SiO₂, and no other material's, passivant's or step's energy was checked."}], "members": [{"member": "H that leaves", "note": "The step is H in the O vacancy → the vacancy + H on a nearby anion, in a cell of charge +1. In HSE06 and r²SCAN the program warned that an end may lie above its minimum, which would make the barrier from it too low. In HSE06 an atom over 5 Å away moves by over 0.4 Å between the ends, so the energies may include a change in the stack itself. In HSE06 the path dips at least 0.15 eV under its start on that side of the top, so the barrier from that dip is higher. In r²SCAN the path dips at least 0.09 eV under its start on that side of the top, so the barrier from that dip is higher. The two paths differ in whether Hf10–O95 changes, so some of the functionals' spread may come from that.", "HSE06": 2.09, "HISS": 2.22, "r²SCAN": 2.16}, {"member": "H₂", "note": "The step is the O vacancy + H₂ → 2 H on its cations. In HSE06 and r²SCAN the start reacted as it relaxed, so it was relaxed again with Zr4–H262, Hf8–H262 and Zr13–H263 held apart, at about a learned potential's distance. It is no minimum, and energies that count from it depend on that distance. In HSE06 and r²SCAN the start's H₂ is stretched, so it is bound to the site and not free. In HSE06 and r²SCAN the program warned that the band's barrier is doubtful. In HSE06 an atom over 5 Å away moves by over 0.4 Å between the ends, so the energies may include a change in the stack itself. In HSE06 and r²SCAN no point of the path is higher than its start, which stands for the top. In r²SCAN another route's end, with the products placed otherwise, lies 0.27 eV under this one's, so the barrier from there is that much higher. The two paths differ in whether Zr4–O136, Zr4–O143, Hf9–O91, Zr4–O91, Zr5–O95, Hf10–O114, Zr13–H262 and Hf8–H262 change, so some of the functionals' spread may come from that. HSE06's end relaxed to another structure than r²SCAN's, with an atom over 0.7 Å away, so their reaction energies and the barriers from there can't be compared.", "HSE06": 0.0, "HISS": 0.0, "r²SCAN": 0.0, "r²SCAN+rVV10": 0.0, "RPBE": 0.0}], "agreement": {"margin": 0.05, "all methods": {"on_each_member's_sign": {"agree": 1, "disagree": 0, "too_close_to_tell": 1}, "on_each_pair's_order": {"agree": 1, "disagree": 0}}, "HISS against HSE06": {"on_each_member's_sign": {"agree": 1, "disagree": 0, "too_close_to_tell": 1}, "on_each_pair's_order": {"agree": 1, "disagree": 0}, "mean_difference": 0.065, "mean_absolute_difference_as_percent_of_the_mean_size": 6.2, "mean_absolute_difference_in_changes_between_members_as_percent_of_their_mean_size": 6.2}, "r²SCAN against HSE06": {"on_each_member's_sign": {"agree": 1, "disagree": 0, "too_close_to_tell": 1}, "on_each_pair's_order": {"agree": 1, "disagree": 0}, "mean_difference": 0.035, "mean_absolute_difference_as_percent_of_the_mean_size": 3.3, "mean_absolute_difference_in_changes_between_members_as_percent_of_their_mean_size": 3.3}}}, {"quantity": "the reverse barrier, in eV", "methods_and_checks": [{"for": ["H that leaves"], "about": "Plane-wave PAW DFT, with waves that fade out about a cutoff of 510 eV and end at 561, the one k-point (¼, ¼, ¼) and 0.01 eV of Gaussian smearing. A learned potential proposed each route, and r²SCAN and HSE06 each relaxed its ends and its elastic band, unless a member's note says otherwise. The other hybrids are single points on HSE06's path, and the other functionals on r²SCAN's. Each member has its own lowest route, so the partner atoms can differ, as well as what the series changes. A route has a start and an end. Each is this route's own local minimum, with the reactants or the products side by side, and their lowest form can lie well under it. Against 10 measured activation energies of H₂'s reaction with dangling bonds and of the H's loss, with zero-point terms, HSE06 was 0.35 eV off on average (16% of their size). That missed our marks, but beat predicting no change between like cases. The others' mean misses were: HISS 0.36 eV (17%), r²SCAN 0.39 eV (18%). At the Si and Ge of a channel, its barriers counted from H₂ in the gas were on average 0.33 eV too low (21%), and its energies to free an H atom 0.48 eV too high (18%). Some of the measured barriers count from H₂ dissolved in the oxide, which could move that first error by 0.1 eV (6%) either way. Those are all in Si, SiGe, SiC or SiO₂, and no other material's, passivant's or step's energy was checked."}, {"for": ["H₂"], "about": "Plane-wave PAW DFT, with waves that fade out about a cutoff of 510 eV and end at 561, the one k-point (¼, ¼, ¼) and 0.01 eV of Gaussian smearing. A learned potential proposed each route, and r²SCAN and HSE06 each relaxed its ends and its elastic band, unless a member's note says otherwise. The other hybrids are single points on HSE06's path, and the other functionals on r²SCAN's. Each member has its own lowest route, so the partner atoms can differ, as well as what the series changes. A route has a start and an end. Each is this route's own local minimum, with the reactants or the products side by side, and their lowest form can lie well under it. A site alone was relaxed once from the clean stack's structure, with no search for lower forms. Against 10 measured activation energies of H₂'s reaction with dangling bonds and of the H's loss, with zero-point terms, HSE06 was 0.35 eV off on average (16% of their size). That missed our marks, but beat predicting no change between like cases. The others' mean misses were: HISS 0.36 eV (17%), r²SCAN 0.39 eV (18%). At the Si and Ge of a channel, its barriers counted from H₂ in the gas were on average 0.33 eV too low (21%), and its energies to free an H atom 0.48 eV too high (18%). Some of the measured barriers count from H₂ dissolved in the oxide, which could move that first error by 0.1 eV (6%) either way. Those are all in Si, SiGe, SiC or SiO₂, and no other material's, passivant's or step's energy was checked."}], "members": [{"member": "H that leaves", "note": "The step is H in the O vacancy → the vacancy + H on a nearby anion, in a cell of charge +1. In HSE06 and r²SCAN the program warned that an end may lie above its minimum, which would make the barrier from it too low. In HSE06 an atom over 5 Å away moves by over 0.4 Å between the ends, so the energies may include a change in the stack itself. In HSE06 the path dips at least 0.15 eV under its start on that side of the top, so the barrier from that dip is higher. In r²SCAN the path dips at least 0.09 eV under its start on that side of the top, so the barrier from that dip is higher. The two paths differ in whether Hf10–O95 changes, so some of the functionals' spread may come from that.", "HSE06": 0.98, "HISS": 1.11, "r²SCAN": 0.88}, {"member": "H₂", "note": "The step is the O vacancy + H₂ → 2 H on its cations. The two functionals' paths differ, so only the values on HSE06's are given here. In HSE06 and r²SCAN the start reacted as it relaxed, so it was relaxed again with Zr4–H262, Hf8–H262 and Zr13–H263 held apart, at about a learned potential's distance. It is no minimum, and energies that count from it depend on that distance. In HSE06 and r²SCAN the start's H₂ is stretched, so it is bound to the site and not free. In HSE06 and r²SCAN the program warned that the band's barrier is doubtful. In HSE06 an atom over 5 Å away moves by over 0.4 Å between the ends, so the energies may include a change in the stack itself. In HSE06 and r²SCAN no point of the path is higher than its start, which stands for the top. In r²SCAN another route's end, with the products placed otherwise, lies 0.27 eV under this one's, so the barrier from there is that much higher. The two paths differ in whether Zr4–O136, Zr4–O143, Hf9–O91, Zr4–O91, Zr5–O95, Hf10–O114, Zr13–H262 and Hf8–H262 change, so some of the functionals' spread may come from that. HSE06's end relaxed to another structure than r²SCAN's, with an atom over 0.7 Å away, so their reaction energies and the barriers from there can't be compared.", "HSE06": 2.28, "HISS": 2.42}], "agreement": {"margin": 0.05, "all methods": {"on_each_member's_sign": {"agree": 2, "disagree": 0}, "on_each_pair's_order": {"agree": 1, "disagree": 0}}, "HISS against HSE06": {"on_each_member's_sign": {"agree": 2, "disagree": 0}, "on_each_pair's_order": {"agree": 1, "disagree": 0}, "mean_difference": 0.135, "mean_absolute_difference_as_percent_of_the_mean_size": 8.3, "mean_absolute_difference_in_changes_between_members_as_percent_of_their_mean_size": 0.8}}}, {"quantity": "the reaction energy, in eV", "methods_and_checks": [{"for": ["H that leaves"], "about": "Plane-wave PAW DFT, with waves that fade out about a cutoff of 510 eV and end at 561, the one k-point (¼, ¼, ¼) and 0.01 eV of Gaussian smearing. A learned potential proposed each route, and r²SCAN and HSE06 each relaxed its ends and its elastic band, unless a member's note says otherwise. The other hybrids are single points on HSE06's path, and the other functionals on r²SCAN's. Each member has its own lowest route, so the partner atoms can differ, as well as what the series changes. A route has a start and an end. Each is this route's own local minimum, with the reactants or the products side by side, and their lowest form can lie well under it. Against 10 measured activation energies of H₂'s reaction with dangling bonds and of the H's loss, with zero-point terms, HSE06 was 0.35 eV off on average (16% of their size). That missed our marks, but beat predicting no change between like cases. The others' mean misses were: HISS 0.36 eV (17%), r²SCAN 0.39 eV (18%). At the Si and Ge of a channel, its barriers counted from H₂ in the gas were on average 0.33 eV too low (21%), and its energies to free an H atom 0.48 eV too high (18%). Some of the measured barriers count from H₂ dissolved in the oxide, which could move that first error by 0.1 eV (6%) either way. Those are all in Si, SiGe, SiC or SiO₂, and no other material's, passivant's or step's energy was checked."}, {"for": ["H₂"], "about": "Plane-wave PAW DFT, with waves that fade out about a cutoff of 510 eV and end at 561, the one k-point (¼, ¼, ¼) and 0.01 eV of Gaussian smearing. A learned potential proposed each route, and r²SCAN and HSE06 each relaxed its ends and its elastic band, unless a member's note says otherwise. The other hybrids are single points on HSE06's path, and the other functionals on r²SCAN's. Each member has its own lowest route, so the partner atoms can differ, as well as what the series changes. A route has a start and an end. Each is this route's own local minimum, with the reactants or the products side by side, and their lowest form can lie well under it. A site alone was relaxed once from the clean stack's structure, with no search for lower forms. Against 10 measured activation energies of H₂'s reaction with dangling bonds and of the H's loss, with zero-point terms, HSE06 was 0.35 eV off on average (16% of their size). That missed our marks, but beat predicting no change between like cases. The others' mean misses were: HISS 0.36 eV (17%), r²SCAN 0.39 eV (18%). At the Si and Ge of a channel, its barriers counted from H₂ in the gas were on average 0.33 eV too low (21%), and its energies to free an H atom 0.48 eV too high (18%). Some of the measured barriers count from H₂ dissolved in the oxide, which could move that first error by 0.1 eV (6%) either way. Those are all in Si, SiGe, SiC or SiO₂, and no other material's, passivant's or step's energy was checked."}], "members": [{"member": "H that leaves", "note": "The step is H in the O vacancy → the vacancy + H on a nearby anion, in a cell of charge +1. In HSE06 and r²SCAN the program warned that an end may lie above its minimum, which would make the barrier from it too low. In HSE06 an atom over 5 Å away moves by over 0.4 Å between the ends, so the energies may include a change in the stack itself. In HSE06 the path dips at least 0.15 eV under its start on that side of the top, so the barrier from that dip is higher. In r²SCAN the path dips at least 0.09 eV under its start on that side of the top, so the barrier from that dip is higher. The two paths differ in whether Hf10–O95 changes, so some of the functionals' spread may come from that.", "HSE06": 1.11, "HISS": 1.11, "r²SCAN": 1.28}, {"member": "H₂", "note": "The step is the O vacancy + H₂ → 2 H on its cations. The two functionals' paths differ, so only the values on HSE06's are given here. In HSE06 and r²SCAN the start reacted as it relaxed, so it was relaxed again with Zr4–H262, Hf8–H262 and Zr13–H263 held apart, at about a learned potential's distance. It is no minimum, and energies that count from it depend on that distance. In HSE06 and r²SCAN the start's H₂ is stretched, so it is bound to the site and not free. In HSE06 and r²SCAN the program warned that the band's barrier is doubtful. In HSE06 an atom over 5 Å away moves by over 0.4 Å between the ends, so the energies may include a change in the stack itself. In HSE06 and r²SCAN no point of the path is higher than its start, which stands for the top. In r²SCAN another route's end, with the products placed otherwise, lies 0.27 eV under this one's, so the barrier from there is that much higher. The two paths differ in whether Zr4–O136, Zr4–O143, Hf9–O91, Zr4–O91, Zr5–O95, Hf10–O114, Zr13–H262 and Hf8–H262 change, so some of the functionals' spread may come from that. HSE06's end relaxed to another structure than r²SCAN's, with an atom over 0.7 Å away, so their reaction energies and the barriers from there can't be compared.", "HSE06": -2.28, "HISS": -2.42}], "agreement": {"margin": 0.05, "all methods": {"on_each_member's_sign": {"agree": 2, "disagree": 0}, "on_each_pair's_order": {"agree": 1, "disagree": 0}}, "HISS against HSE06": {"on_each_member's_sign": {"agree": 2, "disagree": 0}, "on_each_pair's_order": {"agree": 1, "disagree": 0}, "mean_difference": -0.07, "mean_absolute_difference_as_percent_of_the_mean_size": 4.1, "mean_absolute_difference_in_changes_between_members_as_percent_of_their_mean_size": 4.1}}}]}